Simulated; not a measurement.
{"formula": "Pd2MnSn", "space_group": "Fm-3m", "property": "surface energy and work function", "of": {"face": "(1 0 0)", "termination": "half a plane of Pd, with MnSn at 1.60 Å beneath it as cut"}, "method": {"name": "r²SCAN on a slab", "program": "dft", "known_error": "In our r²SCAN tests on four faces of Fe and Ni, work functions were 0.25 to 1.0 eV too low, and Fe's mean surface energy matched measurement; other magnets' are untested."}, "notes": ["The slab was started in the crystal's magnetic order, and no other was tried at the face.", "The surface stress is rough: in our test on one face of a metal, it went from 0.8 to 1.9 N/m with the mesh and the thickness.", "The moments are sizes, for each element's outermost atoms, however deep those lie. Each is within a sphere whose radius is about 0.4 of its atom's shortest bond, so a change in that bond at the face changes the value by that alone.", "The cut leaves half of one plane on each side, and a face that ends in a whole plane can have very different values.", "The cut breaks 19.6 Pd–Mn (2.77 Å), 19.6 Pd–Pd (3.19 Å), 19.6 Pd–Sn (2.77 Å) and 9.8 Mn–Sn (3.19 Å) bonds per nm², for the two new faces together.", "The slab is bare and stoichiometric. A learned potential (PET-OMat) chose its cut and starting positions, from which r²SCAN relaxed it. A reconstruction may have been missed, and no other thickness was tried.", "The values leave out spin–orbit coupling.", "The remaining notes are on the crystal's structure and ground state.", "r²SCAN can give a metal moments that are too large, or that the real one lacks, and can choose the wrong order."], "structure": {"cell": {"a": 6.39}, "sites": [["Pd", "8c", 0.25, 0.25, 0.25], ["Mn", "4a", 0, 0, 0], ["Sn", "4b", 0.5, 0.5, 0.5]], "relaxed_in": "r²SCAN", "starting_structure": "a measured one from the Crystallography Open Database", "slab": {"atoms": 32, "thickness_A": 12.8, "surface_cell": {"a": 4.52, "b": 9.04, "gamma": 90.0}}}, "values": {"surface_energy_J_per_m2": 1.46, "work_function_eV": 4.41, "tensile_surface_stress_averaged_over_directions_N_per_m": 1.1, "outer_atoms_move_out_from_slab_middle_A": {"Pd": -0.28}, "moment_within_spheres_of_topmost_atoms_μB": {"Mn": 4.25}, "their_moment_within_spheres_in_the_crystal_μB": {"Mn": 4.21}}, "ground_state": {"method": "r²SCAN", "program": "dft", "energy_above_hull_meV_per_atom": 0, "magnetic_order": "ferromagnetic"}, "notes_on_the_results": {"notes": ["Another cut of this face gives 1.44 J/m², as the mean of its two sides."]}, "run_times": {"this_property": ["The learned potential PET-OMat, first guess at the structure, which DFT may not use (4 atoms): 10 s on 4 vCPUs (AMD EPYC).", "The learned potential PET-OMat, screening and relaxations of candidate slabs, 3 runs (at most 96 atoms): from 25 s (1 face) to 52 s (8 faces) on 16 vCPUs, summing to 1.9 min.", "r²SCAN relaxation in a fixed cell, 2 runs (spin-polarised, cell with vacuum): 4 s (20 atoms, 48 k-points, 5 steps) and 5 s (24 atoms, 40 k-points, 4 steps) on one H100 GPU.", "r²SCAN relaxation in a fixed cell, 3 runs (spin-polarised, cell with vacuum, 4 steps): from 21 s (12 atoms, 64 k-points) to 79 s (32 atoms, 32 k-points) on 16 vCPUs (AMD EPYC), summing to 2.0 min.", "r²SCAN single point, 5 runs (spin-polarised): from 46 s (4 atoms, 2,592 k-points) to 2.9 min (20 atoms, 108 k-points, cell with vacuum) on 4 vCPUs, summing to 7.8 min.", "r²SCAN single point, 4 runs (spin-polarised): from 22 s (12 atoms, 144 k-points, cell with vacuum) to 99 s (32 atoms, 72 k-points, cell with vacuum) on 16 vCPUs (AMD EPYC), summing to 3.5 min.", "r²SCAN single point (24 atoms, 84 k-points, spin-polarised, cell with vacuum): 5 s on one H100 GPU.", "Together these used 2.5 vCPU-hours and 13 s of an H100.", "These runs were for 5 cuts of its faces together."]}}